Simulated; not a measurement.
{"material": "amorphous Zr₆₂Si₂₆Ti₁₂", "nominal_atomic_percent": {"Si": 26.0, "Ti": 12.0, "Zr": 62.0}, "how_its_cells_were_made": "The learned potential PET-MAD-S 1.6 cooled 6 melts of about 100 atoms (starting temperature 2400 to 2600 K) at 26 to 29 K/ps, with its pressure corrected to DFT's, to 45% of their starting temperature, and then to 300 K in a few ps. VASP, in r²SCAN at one k-point, without spin, then relaxed each glass's atoms and volume at 0 K. So fast a quench leaves more disorder than a real glass has, and the composition may really crystallise or unmix.", "cell": "Number 1 of 6. One cell's values scatter about the glass's.", "atoms_in_the_cell": {"Si": 26, "Ti": 12, "Zr": 62}, "structure": {"method": "A learned potential's quench, relaxed in r²SCAN by VASP.", "cubic_cell_side_angstrom": 12.583, "positions_angstrom": {"Si": [[10.04, 4.06, 9.93], [2.52, 11.37, 11.45], [5.33, 8.38, 2.04], [1.79, 7.75, 2.83], [9.62, 2.39, 3.38], [4.57, 9.48, 5.58], [5.87, 3.29, 9.82], [5.71, 5.25, 5.68], [5.51, 7.11, 11.4], [12.2, 11.31, 5.49], [10.26, 0.24, 10.53], [9.55, 7.88, 2.62], [6.47, 11.87, 10.21], [5.5, 4.25, 3.43], [3.55, 0.61, 7.19], [9.46, 3.4, 12.33], [7.71, 0.52, 6.15], [2.1, 2.56, 11.25], [8.99, 7.62, 11.04], [6.07, 3.13, 12.2], [11.87, 11.13, 1.55], [8.58, 9.27, 7.57], [2.81, 5.74, 9.0], [3.11, 0.32, 4.5], [8.13, 5.54, 6.12], [1.96, 3.87, 5.14]], "Ti": [[4.42, 7.16, 4.12], [11.3, 5.23, 12.07], [6.24, 10.93, 2.14], [1.21, 11.71, 3.33], [3.39, 7.25, 0.77], [11.2, 3.41, 1.57], [11.77, 2.3, 11.52], [7.32, 6.29, 3.59], [10.95, 6.56, 9.69], [8.69, 6.8, 8.43], [8.1, 0.31, 3.48], [3.25, 5.75, 6.41]], "Zr": [[11.28, 0.3, 3.5], [3.9, 2.87, 1.13], [4.97, 10.18, 12.26], [10.64, 4.9, 7.05], [10.19, 1.48, 6.0], [8.6, 10.86, 11.66], [1.5, 0.57, 9.35], [5.46, 1.48, 3.13], [9.46, 7.78, 5.33], [0.74, 7.1, 8.06], [6.0, 1.19, 8.14], [7.45, 3.07, 5.0], [0.88, 4.14, 7.43], [11.4, 8.97, 6.87], [0.68, 7.18, 11.47], [7.51, 8.36, 0.59], [6.75, 8.93, 9.68], [12.06, 3.34, 4.4], [11.98, 9.26, 3.57], [3.48, 9.94, 3.21], [0.41, 4.38, 10.01], [3.35, 3.0, 8.72], [1.18, 4.21, 0.55], [9.07, 5.89, 0.92], [11.79, 11.81, 8.13], [6.99, 9.28, 3.99], [12.1, 6.47, 1.98], [1.82, 2.13, 3.06], [10.49, 9.41, 9.67], [0.22, 6.2, 5.05], [2.25, 10.99, 6.47], [0.89, 0.82, 0.6], [2.86, 5.16, 3.03], [7.63, 3.3, 1.81], [9.33, 10.97, 5.52], [1.0, 9.79, 9.33], [5.75, 5.69, 1.18], [9.91, 0.76, 0.74], [7.59, 5.2, 10.98], [1.0, 1.24, 6.05], [8.78, 12.04, 8.45], [6.27, 10.79, 7.33], [4.33, 2.84, 5.71], [1.47, 9.64, 0.77], [8.08, 3.45, 8.07], [10.86, 8.71, 0.21], [5.53, 12.07, 5.01], [11.14, 2.03, 8.57], [9.86, 5.14, 3.83], [3.24, 8.32, 10.66], [8.05, 1.75, 10.72], [3.92, 4.78, 11.32], [4.4, 1.08, 11.12], [12.18, 11.38, 11.45], [3.5, 12.34, 1.5], [1.92, 8.38, 5.5], [4.0, 11.2, 9.15], [6.47, 7.73, 6.51], [6.64, 0.43, 0.51], [9.21, 10.63, 2.2], [5.54, 5.69, 8.6], [3.81, 8.29, 7.9]]}}, "density": {"method": "The volume that VASP's r²SCAN gave after the learned potential's quench.", "known_error": "Against 31 measured amorphous metals it was 3% high on average, and its root-mean-square error in a change was 9%.", "g_per_cm3": 5.8}, "resistivity": {"method": "Calculated by the Kubo–Greenwood formula, in r²SCAN without spin, by our plane-wave PAW DFT code, at 500 eV on a shifted 3×3×3 mesh. The formula's delta function is broadened to a half-width of 0.1 eV at 1/e of its height. The conductivity is averaged over the axes. The structure is VASP's relaxed one, with no thermal motion, so the temperature enters only by the Fermi function. Spin–orbit coupling, localisation beyond the cell, and a real sample's impurities, voids and surfaces are left out.", "known_error": "It narrowly missed our bar on 93 measured amorphous metals with under 40% of Mn, Fe and Co. It was about 10% low on average, and the root-mean-square error of the logarithm was 26% (32% among films), against 53% for one constant. By a split made afterwards, the 71 that are based on transition metals give 21% against 28%, with 83% of clearly different pairs in the right order, where our bar is 85%. All ten that measure over 300 µΩ cm came out at 0.4 to 0.7 of that. Only one of the 93 held nitrogen, and none was a boride or phosphide of an early transition metal.", "cautions": ["Some of these results are doubtful; see the notes after them."], "at_300_k_microohm_cm": 186.0, "at_other_broadenings_microohm_cm": {"0.05 eV": 188.0, "0.2 eV": 181.0, "0.4 eV": 175.0}, "notes_on_the_results": {"cautions": ["In this cell, the program found no broadening at which the conductivity is level at 300 K.", "Among the checked alloys that were calculated at 100 to 200 µΩ cm, one constant did as well as this method (22%), so a small difference from another such alloy may not be real."]}}, "density_of_states": {"method": "Our sums over the same levels, in r²SCAN without spin, by our plane-wave PAW DFT code, each broadened by exp(−x²/s²) with s = 0.15 eV, and counting both spins.", "known_error": "It wasn't checked against measurements. A measured Sommerfeld coefficient is larger than the bare one, by the electrons' coupling to vibrations and spins.", "at_the_fermi_level_per_ev_and_atom": 0.89}, "run_times": ["r²SCAN ground state and Kubo–Greenwood sums in our DFT code (100 atoms): 267 s on 16 vCPUs (AMD EPYC)."]}